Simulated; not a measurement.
{"formula": "InGa2TiBr6", "space_group": "P-1", "property": "refractive index and optical absorption", "method": {"name": "r²SCAN+U+rVV10 by independent particles, moved to HSE06's gap, without excitons, local fields, phonons or spin–orbit coupling", "program": "dft", "known_error": "We have no test on magnets, and in our tests on 54 other crystals with direct gaps over 1.2 eV, it missed the refractive index measured below the gap by 3% on average."}, "notes": ["In a magnet one shift for all transitions is crude, and those within an ion's own shell, which colour many such crystals, are missing.", "Spin–orbit coupling, which is left out, may change the gap and this spectrum.", "HSE06 can hold up moments and open a false gap in a compound that is really a metal, as many with one d electron or a mixed valence are.", "The onsets share the error of HSE06's gap. In our tests on 44 magnetic insulators of 3d metals, HSE06 missed the measured gap, mostly an edge of absorption, by 0.7 eV on average, and was usually too wide.", "The remaining notes are on the crystal's structure and ground state.", "In our tests on five chlorides and bromides, the gap in r²SCAN with a U was up to 1.5 eV too narrow.", "r²SCAN+U+rVV10 can choose the wrong magnetic order, or give one to a crystal that really has none.", "A U can give moments to a compound with one d electron that really has none, as it does the metal SrVO₃, and VO₂, whose ions really pair.", "With a U, an order of the d orbitals can distort a crystal far more than it really does."], "caution": "The crystal's structure or ground state is in some doubt; see the notes after the results.", "values": {"refractive_index_at_long_wavelengths": 2.64, "electronic_permittivity": 7.0, "refractive_index_at_589_nm": 2.95, "refractive_index_at_589_nm_by_polarisation": {"at 38° from a": 2.58, "at 51° from b": 3.26, "at 19° from c": 2.98}, "birefringence_at_long_wavelengths": 0.532, "birefringence_at_589_nm": 0.678, "abbe_number": null, "onset_of_direct_absorption_at_1_per_μm_eV": 1.53, "onset_above_band_gap_eV": 0.31, "onset_of_direct_absorption_at_10_per_μm_eV": 1.89, "direct_absorption_at_589_nm_per_μm": 14, "efficiency_of_an_ideal_solar_cell_0.5_μm_thick_by_direct_absorption_percent": 23.7}, "structure": {"cell": {"a": 6.453, "b": 6.645, "c": 7.212, "alpha": 101.09, "beta": 97.54, "gamma": 110.64}, "sites": [["In", "1a", 0, 0, 0], ["Ga", "2i", 0.4027, 0.2939, 0.8435], ["Ti", "1g", 0, 0.5, 0.5], ["Br", "2i", 0.1896, 0.6708, 0.2366], ["Br", "2i", 0.2291, 0.2492, 0.4749], ["Br", "2i", 0.3242, 0.8027, 0.7677]], "relaxed_in": "r²SCAN+U+rVV10 (U = 1.4 eV on Ti)", "starting_structure": "a calculated one from the Alexandria database"}, "ground_state": {"method": "r²SCAN+U+rVV10", "program": "dft", "energy_above_hull_meV_per_atom": 91, "magnetic_order": "antiferromagnetic", "kind_of_order_is_decided_in_this_method": false}, "notes_on_the_results": {"notes": ["Every transition is moved up by 0.48 eV, which makes the least direct gap 1.34 eV, as in HSE06. The band gap in HSE06 is 1.22 eV, and without phonons nothing is absorbed between the two.", "The transition across r²SCAN+U+rVV10's least direct gap is forbidden or nearly so: its Kane energy 2|p|²/m is under 0.01 eV. The first transition at that point whose mean Kane energy is 1 eV or more lies 0.41 eV higher.", "Some polarisation reaches 1 per μm at 1.47 eV, and at 1.96 eV all of them do, a spread of 0.49 eV. The first polarisation lies at 41° from a and the last at 35° from a, 75° apart.", "Up to 8 eV, the mean ε₂, smoothed by 0.1 eV, has peaks of 4.6 at 2.5 eV, 6.8 at 4.3 eV and 7.2 at 5.9 eV.", "Light of 589 nm lies above the direct gap, so the index there is the real part of a complex one, which we haven't tested and which can change fast with the wavelength. The mean index doesn't rise from 656 nm to 486, where it is 3.25 and 2.85, so it has no Abbe number.", "The mean indices, the absorption, its onsets and the efficiency are from n and k averaged over the three principal polarisations, whose permittivities are the eigenvalues of the complex tensor. The electronic permittivity is the mean of those eigenvalues in the static limit, and so needn't be the mean index squared. At 589 nm the three polarisations have indices of 2.59, 2.96 and 3.32, and coefficients 4πk/λ of 2.0, 3.2 and 38 per μm. The principal polarisations aren't all linear here, so their indices differ from those of linear ones, which give the birefringence. The onsets that are given for single polarisations are for linear ones, which needn't be these. Where the polarisations differ much, a real film or powder can be far from their mean, depending on its grains' size and orientation.", "Sunlight (AM1.5G) offers 39.1 mA/cm² above the band gap of 1.22 eV, of which a film 500 nm thick on a mirror, with no reflection at its front, absorbs 28.2 by direct transitions. With only the radiative loss of a perfect absorber with that gap, a film's efficiency would be 23.7%.", "The remaining notes are on the crystal's structure and ground state.", "The crystal's relaxation began in space group R3 with 10 atoms in the primitive cell, and didn't keep that symmetry.", "The magnetic order is undecided, since the lowest states are too close to rank with confidence.", "The gap depends on the order: in r²SCAN+U+rVV10 and on the same k-points, another state, with a net moment of 1.0 μB per formula unit, has a gap that is 0.12 eV narrower."]}, "run_times": {"this_property": ["HSE06 single point with band energies, 2 runs (20 atoms, 12 k-points, bands at 8 k-points, spin-polarised): 3.0 to 3.7 min each on 16 vCPUs (Intel Xeon).", "PBEsol+U single point, 2 runs (20 atoms, 8 k-points, spin-polarised): 23 to 26 s each on 4 vCPUs (Intel Xeon).", "PBEsol+U search for the lowest filling of the orbitals (20 atoms, 8 k-points, spin-polarised, light settings): 3.1 min on 4 vCPUs (Intel Xeon).", "r²SCAN+U+rVV10 single point with independent-particle optics (20 atoms, 75 k-points, 202 bands, k·p interpolation between the k-points, spin-polarised): 5.3 min on 16 vCPUs (Intel Xeon).", "r²SCAN+U+rVV10 single point with independent-particle optics (20 atoms, 75 k-points, 1 k-point for the optics, 41 empty bands, spin-polarised): 5.2 min on 16 vCPUs (Intel Xeon).", "Together these used 4.9 vCPU-hours."]}}